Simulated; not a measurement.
{"formula": "SnN2Te2", "space_group": "C2/m", "property": "band gap", "method": {"name": "HSE06, without phonons or spin–orbit coupling, but for the values that name the coupling", "program": "dft", "known_error": "In our tests on 27 semiconductors to which it gave under 1 eV, HSE06 missed the measured gap by 0.2 eV on average."}, "notes": ["HSE06's band edges were sought on its k-mesh, at points where the ground state's bands lie at or near their edges, and where its own levels pointed to a narrower gap. So a place that symmetry doesn't fix is usually taken from those bands, and is only rough.", "The change that spin–orbit coupling makes to the gap is from HSE06 made self-consistent with it.", "In our tests on 16 gaps under 4 eV, HSE06 with the coupling was 0.2 eV narrower than measured on average, and it can be 1 eV narrower in an ionic crystal.", "Coordinates of k are in the reciprocal axes of the conventional cell."], "caution": "Some of these results are doubtful; see the notes after them.", "structure": {"cell": {"a": 7.064, "b": 4.099, "c": 10.512, "beta": 98.92}, "sites": [["Sn", "2a", 0, 0, 0], ["N", "4i", 0.0583, 0, 0.4713], ["Te", "4i", 0.3727, 0, 0.1687]], "relaxed_in": "r²SCAN+rVV10", "starting_structure": "a calculated one from the Alexandria database"}, "values": {"band_gap_eV": 0.14, "gap_type": "indirect", "valence_top_at": "near k = (0.11, 0.11, 0.47)", "conduction_bottom_at": "zone-boundary point k = (1, 0, 0)", "least_direct_gap_eV": 0.68, "least_direct_gap_at": "zone-boundary point k = (0.5, 0.5, 0)", "band_gap_with_spin_orbit_eV": 0.0}, "ground_state": {"method": "r²SCAN+rVV10", "program": "dft", "energy_above_hull_meV_per_atom": 60, "band_gap_eV": 0.0, "band_gap_with_spin_orbit_eV": 0.0, "magnetic_order": "none"}, "notes_on_the_results": {"notes": ["With the coupling, any gap is under 0.05 eV."]}, "run_times": {"this_property": ["HSE06 single point with band energies, 2 runs (5 atoms, 98 k-points): 15 s (bands at 6 k-points) and 15 s (bands at 7 k-points) on 16 vCPUs (AMD EPYC).", "HSE06+SOC single point with band energies (5 atoms, 98 k-points, bands at 3 k-points): 90 s on 16 vCPUs (AMD EPYC).", "Together these used 32 vCPU-minutes."]}}